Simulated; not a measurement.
{"formula": "In3GaO6", "space_group": "R-3", "property": "point defect", "of": {"defect": "Si on Ga's site", "site": ["Ga", "3a", 0, 0, 0]}, "method": {"name": "HSE06 supercell at one k-point, with the atoms held where r²SCAN left them after a search in PBEsol, and corrected for its size", "program": "VASP 6.6.1, with our DFT code for the band gap and the permittivities, and pydefect 0.10.1 for the correction", "known_error": "Twenty donors' levels were 0.13 eV from measured ones on average, but the eight deeper than 0.1 eV were 0.3 off and the worst 1.2."}, "notes": ["Only the nearest neighbours are listed, so longer bonds may be left out.", "The remaining notes are on the crystal's structure and ground state.", "The gap of an oxide of Zn, Cd, In or tetravalent Sn in r²SCAN is often half the real one."], "caution": "Some of these results are doubtful; see the notes after them.", "values": {"host_band_gap_eV": 3.0, "stable_charges": [1, 0], "transition_levels": [{"charges": "+1/0", "above_valence_band_eV": 2.97, "below_conduction_band_eV": 0.02, "kind": "shallow donor"}]}, "structure": {"cell": {"a": 8.94, "c": 10.578}, "sites": [["In", "18f", 0.0426, 0.2667, 0.2067], ["Ga", "3a", 0, 0, 0], ["Ga", "3b", 0, 0, 0.5], ["O", "18f", 0.0241, 0.2036, 0.4026], ["O", "18f", 0.0268, 0.185, 0.883]], "relaxed_in": "r²SCAN", "starting_structure": "a calculated one from the Alexandria database"}, "ground_state": {"method": "r²SCAN", "program": "our DFT code", "energy_above_hull_meV_per_atom": 20, "magnetic_order": "none"}, "notes_on_the_results": {"notes": ["Charges from +1 to −1 were calculated, in a supercell of 80 atoms whose images lie 10.6 Å apart. There, at one mean-value k-point, away from Γ, VASP relaxed eight defect structures with PBEsol, and then, with r²SCAN, the best at each charge that the defect held. A relaxation stops, often at its first step in the second functional, once it is predicted to gain under 4 meV more in the first or 8 meV in the second, and that gain is counted. One that runs out of steps may have up to 50 meV left. The size correction (after Kumagai and Oba) uses a static permittivity of 10.4 to 11.8 by axis. Of two sites it is on the one that is lowest at a charge of +1, by 0.32 eV in PBEsol. Its other charges were started only there, and on another site its levels may differ.", "VASP then ran HSE06 on two of the defect's structures and on the perfect cell, with the atoms held. Those are the states that were stable in r²SCAN or might become so, and the hybrid hasn't tested any other charge. The valence-band top is the perfect cell's highest level, moved by r²SCAN's step from its k-point to the true top, and the gap of 3.0 eV is HSE06's by our DFT code.", "As the Fermi level rises through the gap, the defect's charge goes from +1 to 0. (+1/0) is shallow: no deeper state of its electron was found, and a hydrogen-like model with a calculated band mass of 0.22 free-electron masses binds it by roughly 0.023 eV. No negative state was found to be stable in the gap.", "Counting from the valence-band top, the study from r²SCAN's energies, in the same gap, has (+1/0) shallow, about 0.023 eV from the conduction-band bottom by a hydrogen-like model.", "At a charge of +1, it has 6 O at 1.82 Å, where Ga had 6 O at 1.98 Å.", "In HSE06 some of the charge is in a band at a charge of 0, so that state is left out.", "At a charge of −1 the extra electrons spread widely from each of the search's usual starting structures that settled in PBEsol, whose conduction band lies too low. So three distorted starting structures were relaxed again at a k-point where that band lies 1.37 eV higher. None gave a settled structure with those electrons localised in the gap. A DX centre isn't ruled out.", "These further numbers aren't settled. A state at a charge of 0 isn't counted, since some of the charge is in a band. If it is counted, then by HSE06's own states, at +1 and 0, (+1/0) lies 0.58 eV inside the conduction band. The energy of so spread an electron depends on the cell. At its one k-point, the perfect crystal's lowest empty level lies 0.91 eV above the conduction-band bottom, and the electron gains up to 0.13 eV by exchange with itself.", "A shallow level's depth isn't the hybrid's own, since the model takes its mass and permittivity from the study in r²SCAN. HSE06 often makes so wide a gap too narrow, by a few tenths of an eV or, in the widest, by over 2 eV, so levels may lie further from one edge or both than is given, and one just inside the true gap may be missed."]}, "run_times": {"this_property": ["Our DFT code, r²SCAN single point (20 atoms, 54 k-points): 14 s on 4 vCPUs (Intel Xeon).", "Our DFT code, HSE06 single point with band energies (20 atoms, 54 k-points, bands at 2 k-points): 84 s on 16 vCPUs (AMD EPYC).", "Our DFT code, r²SCAN single point with band energies (20 atoms, 81 k-points, bands at 4 k-points): 14 s on 4 vCPUs (AMD EPYC).", "Our DFT code, r²SCAN DFPT Γ-point phonons, permittivity and Born charges with their ground state (20 atoms, 54 k-points, further k-points of its own for the field's response): 79 s on 16 vCPUs (AMD EPYC).", "pydefect, finite-size charge corrections, 8 runs: 2 to 3 s each on 4 vCPUs, summing to 19 s.", "Its runs, timed or not, include those on the perfect crystal, and the semilocal search for the defect's structures."]}}